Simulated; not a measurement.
{"step": "SiH* → H* + Si*", "covered_by": "O*, 8 in the cell, or 5.9 a nm²", "face": "Mo₃Si(110)", "about": "Part of a network of reactions for the thermal atomic layer deposition of Mo3Si on itself. The slab was cut from the crystal at rev-vdW-DF2's lattice (a = 4.891 Å), and is 6.7 Å thick, with its lowest 44% of atoms held and Si outermost. In rev-vdW-DF2 it had the lowest surface energy of 15 endings of 5 low-index faces that aren't polar, each in its smallest cell, at chemical potentials midway between those of the film's equilibria with its two neighbouring solids. In rev-vdW-DF2's tests of this slab with Cl, CO and an adatom, a finer k-mesh than the energies' moved an energy of adsorption by up to 0.008 eV (0.5%), a wider cell (where the site was the same) by 0.005 eV (0.3%), and more held layers by 0.05 eV (3.1%), where the percentages are of those energies' mean size.", "method": "Plane-wave PAW DFT in our DFT code. rev-vdW-DF2 made the structures and vibrations, from starts that learned potentials proposed, and r²SCAN+rVV10, optB88-vdW and RPBE are single points on those structures. optB88-vdW is close kin to rev-vdW-DF2, so their agreement shows little. RPBE has no dispersion, so it binds large fragments too weakly, to the slab and to each other. A star marks what is adsorbed. Energies are electronic, with no zero-point energy unless they say so. PET-MAD ran with D3 dispersion. The slab is Mo48Si24, with its lowest 32 atoms held, in a cell of 1.35 nm² by 22.5 Å, with a dipole correction. Its k-mesh is 2×2 shifted for structures and 3×3 shifted for energies, which are extrapolated from a Gaussian smearing of 0.2 eV. Each energy had a search for lower electronic states. rev-vdW-DF2's also tested for a magnet, and the other methods have spin only where it found one. In a bond or a structure the slab's atoms are marked (s) and the layer's (l), and z is from the slab's highest atom under the layer alone. Atoms count as bonded within 1.22 times the sum of their covalent radii plus 0.1 Å, and hollows of different stacking aren't told apart. Wavenumbers are with the slab held still, so by the reduced mass the stretch of a bond to one of its atoms is too low, by up to about half where that atom is much the lighter. The layer is held still too, so the stretch of a heavy atom's bond to one of its light atoms can be several times too low. The layer's copies are spectators, and whatever the equation names is added to them. Every structure has that same count, which stay whole on the slab but are arranged anew, and its energy is taken against the layer alone, as its own search arranged it, which needn't be the lowest way. What is added can squeeze the spectators into the rest of a small cell, which can cost more than on a wide face at this coverage. Only a metal atom that is added, bare or in a complex, may bond to spectators, and not if one of its ligands is their like. Any other bond to one counts as another species, and so as another step. Whether such a layer would form, or last at a process's temperature, isn't tested here. Each reactant and product is at its lowest found, in a cell of its own with the whole layer.", "the_layer_alone_in_rev-vdW-DF2": {"copies_by_their_bonds": {"O to 2 Mo and 1 Si": 8}}, "search": "The learned potential PET-MAD began 18 scans and 40 guesses with the bonds half made, tried tops in 64 further arrangements of the spectators, and refined the lowest. DFT tried 3 of its lowest paths, and a lower one may exist. Moves between sites, of the spectators too, are taken to be faster than the step.", "known_errors": ["Against 15 barriers of small molecules on Ru, Rh, Ir and NiAl, derived from measurements (three are those of functionals that match molecular beams, one of them RPBE), the mean absolute error was 0.41 eV (46% of the mean size) in rev-vdW-DF2, 0.50 (55%) in r²SCAN+rVV10, 0.35 (39%) in optB88-vdW and 0.16 (18%) in RPBE. On average rev-vdW-DF2 put the 7 from the gas 0.56 eV (77%) too low, the 5 splittings on the surface 0.29 eV (31%) too low and the 3 recombinations 0.28 eV (22%) too high. In rev-vdW-DF2, 29 differences between them of over 0.2 eV (0.87 on average) were 58% off, and 86% had the right sign. So rev-vdW-DF2 missed our pass mark (0.2 eV and 25%, with differences under 50% off and 85% right in sign). RPBE met it. Trends between faces are barely tested. No measured case had a halogen, a precursor or a large ligand, or was on Mo or a silicide.", "That check is of clean faces. Among spectators only two values were checked, water's binding among O on Ru and CO's barrier to burning among O on Rh (with 0.44 of a layer, against the measured 0.5), and the mean absolute error was 0.18 eV (20% of the mean size) in rev-vdW-DF2, 0.33 (37%) in r²SCAN+rVV10, 0.18 (21%) in optB88-vdW and 0.27 (30%) in RPBE. These are too few for a pass.", "A lower arrangement may exist. A fragment that is no step's reactant has seldom had such a start.", "Of 161 random states and tops on covered faces, a search twice as long from another seed found one lower by over 0.1 eV for 29 (18%), by 1.12 eV at most, and only a higher one for 25. It found one for 1 of the 2 that had none.", "In 14 random cases with no spin in the narrower cells, VASP's r²SCAN+rVV10 gave the saddles' heights over their two ends within 0.008 eV of this program's on average (1.0% of their mean size), and 0.04 eV at worst."], "outcome": "The top is a saddle that was converged on DFT's forces, with a negative curvature along its mode. DFT relaxations from its two sides gave the structures before and after it. Those could stop at 0.05 eV/Å, so either may be a shelf and no true minimum.", "top_above_the_reactants_eV": {"covered": {"rev-vdW-DF2": 0.47, "r²SCAN+rVV10": 0.75, "optB88-vdW": 0.5, "RPBE": 0.59, "range": "0.28 eV, 48% of their mean size (0.28 eV without RPBE)"}, "clean": {"rev-vdW-DF2": 0.29, "r²SCAN+rVV10": 0.39, "optB88-vdW": 0.35, "RPBE": 0.37}}, "top_above_the_products_eV": {"covered": {"rev-vdW-DF2": 0.35, "r²SCAN+rVV10": 0.57, "optB88-vdW": 0.34, "RPBE": 0.38, "range": "0.23 eV, 56% of their mean size (0.23 eV without RPBE)"}, "clean": {"rev-vdW-DF2": 0.27, "r²SCAN+rVV10": 0.35, "optB88-vdW": 0.21, "RPBE": 0.21}}, "reaction_energy_eV": {"covered": {"rev-vdW-DF2": 0.12, "r²SCAN+rVV10": 0.18, "optB88-vdW": 0.16, "RPBE": 0.22, "range": "0.10 eV, 59% of their mean size (0.06 eV without RPBE)", "signs": "agree"}, "clean": {"rev-vdW-DF2": 0.02, "r²SCAN+rVV10": 0.04, "optB88-vdW": 0.14, "RPBE": 0.16}}, "rise_of_the_top_from_the_clean_face_eV": {"rev-vdW-DF2": 0.35, "r²SCAN+rVV10": 0.41, "optB88-vdW": 0.32, "RPBE": 0.43, "range": "0.11 eV, 29% of their mean size (0.09 eV without RPBE)", "signs": "agree"}, "rates": {"about": "By transition-state theory, at kT/h over the highest in free energy of the top and the two sides, with no tunnelling, diffusion or count of equivalent paths. Where two fragments meet, a constant is per site, and is to be multiplied by both coverages. The adsorbate's atoms vibrate harmonically on a rigid slab, with imaginary modes and those under 50 cm⁻¹ raised to that, which understates the entropy of what is loosely bound. They leave out the layer's own vibrations and the entropy of its arrangements.", "°C": [200, 300, 400], "forward": {"rev-vdW-DF2_zero_point_change_to_the_top_eV": -0.05, "rev-vdW-DF2_prefactor_over_the_top_at_300_°C_per_s": "5.2e+12", "log10_rate_constant_per_s": {"rev-vdW-DF2": [8.2, 9.0, 9.6], "r²SCAN+rVV10": [5.3, 6.6, 7.5], "optB88-vdW": [7.9, 8.8, 9.4], "RPBE": [6.9, 7.9, 8.7], "range": [2.9, 2.4, 2.1], "range_without_RPBE": [2.9, 2.4, 2.1]}}, "backward": {"rev-vdW-DF2_zero_point_change_to_the_top_eV": -0.04, "rev-vdW-DF2_prefactor_over_the_top_at_300_°C_per_s": "2.7e+12", "log10_rate_constant_per_s": {"rev-vdW-DF2": [9.1, 9.7, 10.1], "r²SCAN+rVV10": [6.8, 7.8, 8.5], "optB88-vdW": [9.2, 9.8, 10.2], "RPBE": [8.8, 9.4, 9.9], "range": [2.4, 2.0, 1.7], "range_without_RPBE": [2.4, 2.0, 1.7]}}}, "in_rev-vdW-DF2": {"apart": {"SiH*": "Si to 2 Mo and 2 Si", "H*": "H to 1 Si", "Si*": "Si to 3 Mo and 2 Si"}, "along_the_path": {"before": {"eV_against_the_top_on_the_structures_mesh": -0.06, "parting_Si1–H2_Å": 1.64, "bonded": "Si to 2 Mo and 2 Si; H to 1 Mo"}, "top": {"eV_against_the_top_on_the_structures_mesh": 0.0, "parting_Si1–H2_Å": 1.83, "bonded": "Si to 2 Mo and 2 Si; H to 1 Mo"}, "after": {"eV_against_the_top_on_the_structures_mesh": -0.29, "parting_Si1–H2_Å": 2.9, "bonded": "Si to 3 Mo and 2 Si; H to 1 Mo and 1 Si"}}, "at_the_top": {"bonds_to_the_slab_Å": {"Si1–Si(s)": [2.33, 2.48], "Si1–Mo(s)": [2.63, 2.84], "H2–Mo(s)": [1.81]}, "own_bonds_Å": {"Si1–H2": 1.83}, "bader_charge_e": -0.16, "bader_charges_e": {"Si1": 0.24, "H2": -0.39}, "work_function_eV": {"the_layer_alone": 5.3, "with_it": 5.31}, "wavenumbers_cm-1": "218i 199 292 323 675 1483", "to_the_nearest_spectators_Å": ["Si1–O(l) 3.43", "Si1–O(l) 3.55", "H2–O(l) 3.85"], "structure_Å": "Si1 0.00 0.00 1.07; H2 -1.57 -0.94 1.18; Mo(s) 0.75 0.21 -1.66; Mo(s) -1.70 -1.08 -0.61; Si(s) 0.60 2.19 0.08; Si(s) 0.76 -1.94 0.02; O(l) 2.10 2.69 0.73; O(l) 0.77 -3.45 0.79; O(l) -4.63 -3.15 0.43"}}, "doubts": ["Some of these results are doubtful; see the notes after them."], "notes_on_the_results": {"doubts": ["In rev-vdW-DF2 1 of 4 starts of SiH* on the clean face didn't stay as they were. The lowest of those became H* + Si*, 0.14 eV above the given state, which may be short-lived."]}, "run_times": ["a search for a fragment's layers with the learned potential PET-MAD (104 atoms): 3,660 s on 16 vCPUs (AMD EPYC).", "anneals by molecular dynamics, and relaxations with a learned potential, and not DFT (80 atoms): 89 s on one shared H100.", "relaxations with a learned potential, and not DFT (80 atoms): 2 s on one shared H100.", "rev-vdW-DF2 relaxation of a slab in our DFT code, 5 runs (80 atoms): 71 to 93 s each on 16 vCPUs (AMD EPYC, Intel Xeon).", "rev-vdW-DF2 single point on a slab in our DFT code, with a search for lower electronic states, 3 runs (80 to 82 atoms): 67 to 628 s each on 16 vCPUs (AMD EPYC, Intel Xeon).", "a search for a fragment's poses with the learned potential PET-MAD (74 atoms): 130 s on 16 vCPUs (AMD EPYC).", "a search for a step's saddles with the learned potential PET-MAD, 2 runs (74 to 82 atoms): 547 to 787 s each on 16 vCPUs (AMD EPYC).", "a search for a fragment's poses among spectators with the learned potential PET-MAD (82 atoms): 274 s on 16 vCPUs (Intel Xeon).", "rev-vdW-DF2 search for a saddle and its ends in our DFT code, with the learned potential PET-MAD choosing the steps (82 atoms): 1,180 s on 16 vCPUs (Intel Xeon).", "r²SCAN+rVV10 single point on a slab in our DFT code, with a search for lower electronic states, 2 runs (80 to 82 atoms): 158 to 323 s each on 16 vCPUs (AMD EPYC, Intel Xeon).", "optB88-vdW single point on a slab in our DFT code, with a search for lower electronic states, 2 runs (80 to 82 atoms): 48 to 61 s each on 16 vCPUs (AMD EPYC).", "RPBE single point on a slab in our DFT code, with a search for lower electronic states, 2 runs (80 to 82 atoms): 46 to 64 s each on 16 vCPUs (AMD EPYC).", "rev-vdW-DF2 force constants of an adsorbate by finite differences in our DFT code (82 atoms): 315 s on 16 vCPUs (Intel Xeon)."]}